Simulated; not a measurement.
{"formula": "Ca4PuH10", "space_group": "R-3m", "property": "optical response and colour of a metal", "method": {"name": "r²SCAN", "program": "dft", "known_error": "In our tests on 21 metals, its reflectance near 633 nm missed the measured one by 4 percentage points in the median, but by 19 to 28 in copper, TiN and AuAl₂, and in an earlier test by 38 in VN."}, "notes": ["The spectrum is that of independent particles, without local fields or spin–orbit coupling. The free electrons' damping isn't calculated, but taken as 0.1 eV. The transitions between bands are smeared by 0.1 eV, and their lifetimes, which would smooth peaks and dips, are left out.", "A reflectance is a flat surface's at normal incidence, and the colour is that of its mirror reflection in daylight. They and ε are means over polarisations. The film is free-standing and has that mean ε, and the sunlight is AM1.5G. The sphere is far smaller than the wavelength, and a value for a range is a mean over photon energy. The dip is the lowest clear local minimum from 390 to 750 nm, and its place is only rough.", "These are the figures of the magnetic order that is given, and can change much with that order. The plasma energy and colour can be far off if the moments are false. Correlation, which makes the electrons of a narrow f band heavier, is left out, so the real plasma energies are probably lower. r²SCAN misplaces the f levels of Pu, so the transitions from or to them are unreliable.", "The remaining notes are on the crystal's structure and ground state.", "A partly filled 5f shell has several states in r²SCAN, and a calculation can end in one that is up to 0.1 eV per atom above the lowest, with another gap and another ranking of the magnetic orders. In our tests, r²SCAN's volumes for metals with moments on plutonium ran from 6% too small to 10% too large.", "The ground state's moments on plutonium are the spins alone, without the orbital moments that spin–orbit coupling brings. The real moments on plutonium, and their order, may be quite different, and in many such metals they vanish.", "DFT can miss strong correlation in the 5f bands of plutonium, so the real states at the Fermi level may be quite different.", "r²SCAN can give a metal moments that are too large, or that the real one lacks, and can choose the wrong order."], "caution": "Some of these results are doubtful; see the notes after them.", "structure": {"cell": {"a": 3.798, "c": 47.14}, "sites": [["Ca", "6c", 0, 0, 0.2], ["Ca", "6c", 0, 0, 0.4001], ["Pu", "3a", 0, 0, 0], ["H", "6c", 0, 0, 0.0488], ["H", "6c", 0, 0, 0.1502], ["H", "6c", 0, 0, 0.2497], ["H", "6c", 0, 0, 0.3499], ["H", "6c", 0, 0, 0.4498]], "relaxed_in": "r²SCAN", "starting_structure": "a calculated one from the Alexandria database"}, "values": {"unscreened_plasma_energy_of_free_electrons_eV": null, "polarisation_of_plasmon_and_onset": "none, as they are those of the mean ε", "lowest_plasmon_eV": null, "interband_onset_eV": 0.38, "reflectance_percent": {"450 nm": 11, "550 nm": 11, "633 nm": 12, "650 nm": 14}, "permittivity_at_633_nm": {"ε1": 2.7, "ε2": 2.2}, "dip_in_reflectance": {"wavelength_nm": 600, "reflectance_percent": 9}, "interband_ε2": {"0.5 eV": 1.9, "0.75 eV": 2.0, "1 eV": 1.7, "1.25 eV": 3.4, "1.5 eV": 3.5, "2 eV": 1.9, "3 eV": 0.82, "5 eV": 4.7}, "colour_CIELAB": {"L*": 39, "a*": 0, "b*": -1, "C*": 1}, "sunlight_absorbed_by_an_opaque_piece_percent": 84, "daylight_through_a_10_nm_film_percent": 85, "width_of_hyperbolic_range_eV": 0.0, "absorption_of_a_small_sphere_in_water_um2_per_um3": {"400 to 700 nm": 6.2, "700 to 1350 nm": 5.8}, "mean_interband_ε2_from_800_to_2500_nm": 2.5}, "ground_state": {"method": "r²SCAN", "program": "dft", "energy_above_hull_meV_per_atom": 23, "magnetic_order": "ferromagnetic", "kind_of_order_is_decided_in_this_method": false}, "notes_on_the_results": {"notes": ["In this method it is a semimetal, whose few free carriers depend on how the Fermi level is smeared. Their plasma energy comes out about 0.7 eV (0.8 across c and 0.4 along c), which is too rough to count as a value, and the plasmon gets none either.", "Up to 8 eV, the mean ε₂ of the transitions between bands has local peaks of 3.7 at 1.4 eV and 4.9 at 5.1 eV. It first reaches 1 at 0.38 eV.", "At 633 nm, depending on the polarisation, it reflects 11% across c and 15% along c, a contrast of 3 points by the unrounded values.", "Between 0.5 and 5 eV, a small sphere of it in water absorbs with its most prominent peak at 1.92 eV, where its cross-section for each volume is 11 μm² per μm³ and ε is 2.4 + 2.4i for the polarisation that absorbs most. By 5 eV that cross-section has risen further, to 34. The sphere's plasmon needs ε₁ near −3.5 and a small ε₂.", "The remaining notes are on the crystal's structure and ground state.", "The magnetic order is undecided, since the lowest states are too close to rank with confidence.", "Spin–orbit coupling takes the ground state's density of states at the Fermi level from 0.04 to 0.09 per eV per atom."]}, "run_times": {"this_property": ["r²SCAN single point with independent-particle optics (15 atoms, 578 k-points, 94 empty bands, k·p interpolation between the k-points, spin-polarised): 11 min on 16 vCPUs (Intel Xeon)."]}}